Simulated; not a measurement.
{"formula": "BaFe4O7", "space_group": "P6_3/m", "property": "phonon spectrum", "method": {"name": "harmonic phonons by finite displacements in r²SCAN+U", "program": "The DFT code for the forces and phonopy 4.13 for the interpolation, with our own scripts for the force constants and sums", "known_error": "In our tests of r²SCAN on magnetic insulators, mostly with a U, the highest optical frequency at Γ, without any longitudinal shift, was typically 1% from the measured one and at worst 35% (17 crystals), and the entropy, which lacks the spins' part, up to 22% too low (4)."}, "notes": ["The force constants are from frozen waves at 4 distinct wavevectors, on a superlattice that is at least 10 Å across.", "The LO–TO splitting is from Born charges and ε∞ found by perturbation theory with PBEsol+U, on the crystal as relaxed in PBEsol+U, with a U of 3.5 eV on Fe, so the longitudinal modes and the highest frequency are less sure than the rest.", "The sums over the modes are given whether or not the crystal survives to each temperature, and leave out anharmonicity, thermal expansion and the spins' part.", "An instability between the calculated wavevectors could be missed, as could a weak one to a uniform strain.", "The Debye temperature is that of a Debye spectrum with the same mean frequency, and can lie far from the usual one, which rests on the sound waves.", "The dispersion's lines are in the reciprocal axes of the conventional cell, and run from Γ up to the wave that doubles the primitive cell. A point with * is interpolated, which is least sure for the lowest branches, and can make a real mode imaginary. At ζ = 0 the longitudinal modes have their shift for that direction.", "The remaining notes are on the crystal's structure and ground state.", "In our tests on oxides, the gap in r²SCAN with a U missed measured ones by 0.5 eV on average, and was about as often too wide as too narrow.", "r²SCAN+U can choose the wrong magnetic order, or give one to a crystal that really has none."], "structure": {"cell": {"a": 5.163, "c": 13.835}, "sites": [["Ba", "2c", "1/3", "2/3", 0.25], ["Fe", "4e", 0, 0, 0.1156], ["Fe", "4f", "1/3", "2/3", 0.5083], ["O", "2a", 0, 0, 0.25], ["O", "12i", 0.0093, 0.3556, 0.0818]], "relaxed_in": "r²SCAN+U (U = 2.5 eV on Fe)", "starting_structure": "a measured one from the Crystallography Open Database"}, "values": {"has_imaginary_modes": false, "highest_frequency_cm-1": 808, "optical_frequencies_at_gamma_cm-1": [67, 67, 70, 70, 93, 93, 120, 122, 140, 158, 158, 167, 167, 170, 171, 173, 173, 182, 187, 187, 197, 254, 254, 258, 258, 261, 261, 268, 268, 308, 308, 312, 327, 327, 328, 332, 332, 341, 341, 385, 395, 395, 395, 396, 396, 397, 397, 398, 398, 402, 432, 438, 449, 516, 523, 573, 573, 575, 575, 577, 619, 619, 621, 621, 664, 680, 682, 774, 807], "frequencies_at_zone_boundary_cm-1": {"A": [38, 38, 38, 38, 76, 76, 87, 87, 87, 87, 146, 146, 160, 160, 160, 160, 171, 171, 182, 182, 182, 182, 195, 195, 256, 256, 256, 256, 264, 264, 264, 264, 316, 316, 316, 316, 320, 320, 338, 338, 338, 338, 395, 395, 395, 395, 398, 398, 398, 398, 398, 398, 429, 429, 444, 444, 520, 520, 574, 574, 574, 574, 620, 620, 620, 620, 663, 663, 681, 681, 807, 807], "M": [69, 72, 83, 84, 86, 86, 96, 128, 134, 137, 141, 145, 154, 156, 163, 169, 169, 176, 177, 181, 181, 182, 197, 206, 216, 224, 231, 236, 258, 262, 264, 277, 303, 304, 309, 312, 321, 339, 343, 348, 352, 354, 355, 371, 378, 383, 389, 395, 395, 401, 419, 419, 423, 439, 446, 473, 487, 505, 571, 572, 576, 578, 595, 626, 644, 652, 672, 673, 687, 690, 771, 781], "L": [70, 70, 80, 80, 89, 89, 115, 115, 133, 133, 136, 136, 162, 162, 166, 166, 173, 173, 178, 178, 181, 181, 205, 205, 216, 216, 234, 234, 263, 263, 268, 268, 303, 303, 308, 308, 335, 335, 345, 345, 353, 353, 363, 363, 384, 384, 389, 389, 397, 397, 420, 420, 429, 429, 459, 459, 498, 498, 574, 574, 574, 574, 609, 609, 650, 650, 672, 672, 689, 689, 776, 776]}, "dispersion_cm-1": {"(ζ, 0, 0)": {"ζ = 0": [0, 0, 0, 67, 67, 70, 70, 93, 97, 120, 122, 140, 158, 158, 167, 167, 170, 171, 173, 176, 181, 187, 187, 197, 254, 254, 258, 261, 261, 268, 268, 284, 308, 308, 312, 327, 328, 332, 332, 341, 341, 341, 385, 395, 395, 396, 396, 397, 397, 398, 398, 402, 432, 438, 449, 463, 516, 523, 573, 573, 575, 577, 619, 619, 621, 621, 661, 664, 680, 682, 774, 807], "ζ = 1/4*": [55, 58, 69, 76, 81, 95, 100, 101, 108, 118, 134, 140, 152, 159, 168, 173, 173, 175, 177, 180, 194, 195, 198, 199, 220, 221, 224, 229, 272, 280, 281, 284, 297, 305, 311, 316, 320, 332, 341, 345, 353, 359, 361, 367, 377, 382, 395, 396, 399, 408, 418, 420, 435, 437, 455, 469, 499, 513, 571, 573, 575, 584, 586, 623, 635, 637, 665, 674, 684, 687, 773, 792], "ζ = 1/2": [69, 72, 83, 84, 86, 86, 96, 128, 134, 137, 141, 145, 154, 156, 163, 169, 169, 176, 177, 181, 181, 182, 197, 206, 216, 224, 231, 236, 258, 262, 264, 277, 303, 304, 309, 312, 321, 339, 343, 348, 352, 354, 355, 371, 378, 383, 389, 395, 395, 401, 419, 419, 423, 439, 446, 473, 487, 505, 571, 572, 576, 578, 595, 626, 644, 652, 672, 673, 687, 690, 771, 781]}, "(ζ, ζ, 0)": {"ζ = 0": [0, 0, 0, 67, 67, 70, 70, 93, 97, 120, 122, 140, 158, 158, 167, 167, 170, 171, 173, 176, 181, 187, 187, 197, 254, 254, 258, 261, 261, 268, 268, 284, 308, 308, 312, 327, 328, 332, 332, 341, 341, 341, 385, 395, 395, 396, 396, 397, 397, 398, 398, 402, 432, 438, 449, 463, 516, 523, 573, 573, 575, 577, 619, 619, 621, 621, 661, 664, 680, 682, 774, 807], "ζ = 1/3*": [75, 75, 83, 84, 85, 85, 110, 110, 139, 142, 148, 148, 153, 157, 157, 161, 161, 161, 161, 171, 172, 172, 205, 205, 222, 222, 239, 243, 264, 264, 267, 267, 286, 308, 309, 311, 337, 337, 351, 361, 361, 362, 371, 373, 373, 374, 380, 387, 387, 390, 418, 418, 427, 427, 466, 466, 489, 489, 572, 572, 576, 576, 597, 622, 658, 674, 674, 675, 677, 677, 770, 779], "ζ = 1/2": [69, 72, 83, 84, 86, 86, 96, 128, 134, 137, 141, 145, 154, 156, 163, 169, 169, 176, 177, 181, 181, 182, 197, 206, 216, 224, 231, 236, 258, 262, 264, 277, 303, 304, 309, 312, 321, 339, 343, 348, 352, 354, 355, 371, 378, 383, 389, 395, 395, 401, 419, 419, 423, 439, 446, 473, 487, 505, 571, 572, 576, 578, 595, 626, 644, 652, 672, 673, 687, 690, 771, 781]}, "(0, 0, ζ)": {"ζ = 0": [0, 0, 0, 67, 67, 70, 70, 93, 93, 120, 140, 143, 158, 158, 167, 167, 170, 171, 173, 173, 187, 187, 194, 197, 254, 254, 258, 258, 261, 261, 268, 268, 308, 308, 312, 327, 327, 328, 332, 332, 341, 341, 395, 395, 395, 396, 396, 397, 397, 398, 398, 402, 421, 432, 438, 449, 517, 523, 573, 573, 575, 575, 619, 619, 621, 621, 648, 664, 680, 682, 800, 807], "ζ = 1/4*": [20, 20, 40, 55, 55, 80, 80, 92, 92, 104, 145, 145, 158, 158, 164, 164, 170, 172, 177, 177, 186, 186, 195, 196, 255, 255, 257, 257, 262, 262, 267, 267, 310, 310, 314, 323, 323, 326, 335, 335, 340, 340, 395, 395, 396, 396, 396, 398, 398, 398, 398, 401, 424, 432, 440, 447, 518, 522, 573, 573, 575, 575, 619, 619, 621, 621, 654, 665, 681, 682, 802, 808], "ζ = 1/2": [38, 38, 38, 38, 76, 76, 87, 87, 87, 87, 146, 146, 160, 160, 160, 160, 171, 171, 182, 182, 182, 182, 195, 195, 256, 256, 256, 256, 264, 264, 264, 264, 316, 316, 316, 316, 320, 320, 338, 338, 338, 338, 395, 395, 395, 395, 398, 398, 398, 398, 398, 398, 429, 429, 444, 444, 520, 520, 574, 574, 574, 574, 620, 620, 620, 620, 663, 663, 681, 681, 807, 807]}}, "density_of_states": {"bin_width_cm-1": 50, "percent_of_modes": [0, 9, 7, 15, 7, 6, 10, 13, 7, 4, 1, 6, 4, 7, 0, 3, 0]}, "mean_frequency_cm-1": 338, "mean_frequency_by_element_cm-1": {"Ba": 90, "Fe": 264, "O": 417}, "debye_temperature_of_the_mean_frequency_K": 649, "widest_gap_cm-1": 80, "branch_groups": [{"branches": 58, "range_cm-1": [0, 523], "kinetic_energy_percent": {"O": 51, "Fe": 38, "Ba": 10}}, {"branches": 12, "range_cm-1": [570, 690], "kinetic_energy_percent": {"O": 87, "Fe": 13}}, {"branches": 2, "range_cm-1": [770, 808], "kinetic_energy_percent": {"O": 93}}], "zero_point_energy_meV_per_atom": 62.9, "vibrational_free_energy_meV_per_atom": {"50 K": 63, "100 K": 61, "200 K": 51, "298 K": 34, "600 K": -56, "1000 K": -231}, "vibrational_entropy_J_per_K_mol_atoms": {"50 K": 1.4, "100 K": 5.2, "200 K": 13.5, "298 K": 20.5, "600 K": 35.7, "1000 K": 47.9}, "isochoric_heat_capacity_J_per_K_mol_atoms": {"50 K": 3.1, "100 K": 8.3, "200 K": 15.8, "298 K": 19.5, "600 K": 23.3, "1000 K": 24.3}, "isochoric_specific_heat_at_298_K_J_per_g_K": 0.496, "mean_on_site_force_constant_N_per_m": {"Ba": 78, "Fe": 293, "O": 195}, "rms_displacement_along_one_axis_at_298_K_Å": {"Ba": 0.092, "Fe": 0.069, "O": 0.086}, "rms_displacement_along_one_axis_at_0_K_Å": {"Ba": 0.039, "Fe": 0.039, "O": 0.058}, "rms_displacement_by_axis_at_298_K_Å": {"Ba": {"c": 0.082, "perpendicular to c": 0.097}, "Fe": {"c": 0.07, "perpendicular to c": 0.068}, "O": {"c": 0.087, "perpendicular to c": 0.086}}}, "ground_state": {"method": "r²SCAN+U", "program": "dft", "energy_above_hull_meV_per_atom": 0, "magnetic_order": "antiferromagnetic"}, "notes_on_the_results": {"notes": ["The optical frequencies at Γ are without the shift of the longitudinal modes, which takes none above the highest.", "The zone's boundary is listed only where a wave doubles the cell. The softest mode there has 46% of its kinetic energy on Fe, 32% on Ba and 22% on O, and moves the atoms mostly perpendicular to c.", "The forces are those of its calculated antiferromagnetic order at 0 K."]}, "run_times": {"this_property": ["r²SCAN+U single point, 58 runs (spin-polarised): from 27 s (24 atoms, 144 k-points) to 7.9 min (48 atoms, 72 k-points) on 16 vCPUs, summing to 2.4 h.", "PBEsol+U single point (24 atoms, 50 k-points, spin-polarised): 16 s on 4 vCPUs (AMD EPYC).", "PBEsol+U single point (24 atoms, 147 k-points, spin-polarised): 16 s on 16 vCPUs (AMD EPYC).", "PBEsol+U relaxation (24 atoms, 50 k-points, spin-polarised, 5 steps): 10 s on 16 vCPUs (AMD EPYC).", "PBEsol+U single point with band energies, 3 runs (24 atoms, 147 k-points, spin-polarised): from 21 s (bands at 52 k-points) to 24 s (bands at 53 k-points) on 16 vCPUs (AMD EPYC), summing to 66 s.", "PBEsol+U DFPT permittivity and Born charges with their ground state (24 atoms, 54 k-points, 80-point k-mesh for the field's response in a reduced basis, spin-polarised): 5.6 min on 16 vCPUs (AMD EPYC).", "phonopy, phonon spectrum and thermal properties from given force constants (24 atoms): 8 s on 4 vCPUs (AMD EPYC).", "phonopy, phonon density of states from given force constants (24 atoms): 4 s on 4 vCPUs (AMD EPYC).", "phonopy, phonon dispersion from given force constants (24 atoms): 2 s on 4 vCPUs (AMD EPYC).", "Together these used 40 vCPU-hours."]}}